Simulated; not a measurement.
{"formula": "ZrTi4Ru5", "space_group": "P4/mmm", "property": "relaxed structure and formation energy", "method": {"name": "r²SCAN", "program": "dft", "known_error": "On alloys and other crystals with few anions or none in our tests, it missed measured formation enthalpies by 0.05 eV per atom and volumes by 1.5% on average. Its competing phases and elements may have used any of our builds. Put on one zero, their energies agreed within 0.13 meV per atom in nine of ten, but about one magnetic run in fifty ended in another state."}, "notes": ["A learned potential took the relaxation's first steps, and DFT finished it. No distortion of lower symmetry was looked for, except any that an order of spins or orbitals brings, so the crystal may be unstable against one.", "The hull is built from a list of measured and predicted phases of these elements, in the same method. Most of those were relaxed by a learned potential and then loosely by DFT, which in a few left the potential's cell as it was.", "In our tests the cohesive energies of 22 transition metals missed by 0.4 eV per atom on average, and a compound carries its elements' errors in proportion.", "The states at the Fermi level are averaged over about 0.1 eV.", "A label such as Ti1 counts that element's sites, in the structure's order.", "The formation energy is relative to ω-Zr (lower in r²SCAN than its usual form), ω-Ti (lower in r²SCAN than its usual form) and hcp Ru.", "Our list of phases has no other structure of this formula, so none was compared."], "values": {"formation_energy_eV_per_atom": -0.788, "energy_above_hull_meV_per_atom": 27, "cohesive_energy_eV_per_atom": 6.38, "band_gap_eV": 0.0, "states_at_fermi_level_per_eV_per_atom": 0.25, "unenhanced_sommerfeld_coefficient_mJ_per_K2_per_mol_of_atoms": 0.59, "density_g_per_cm3": 8.73, "volume_Å3_per_atom": 15.0, "magnetic_order": "none", "dimensions_of_bonding": 3, "is_polar": false, "nearest_neighbours_Å": {"Ti–Ru": 2.66, "Zr–Ru": 2.78}, "neighbours": {"Zr": "8 Ru at 2.78 Å, 4 Zr at 3.10 Å and 2 Ti at 3.21 Å", "Ti1": "8 Ru (4 at 2.66 and 4 at 2.68 Å), 5 Ti (1 at 3.05 and 4 at 3.10 Å) and 1 Zr at 3.21 Å", "Ti2": "8 Ru at 2.67 Å and 6 Ti (2 at 3.05 and 4 at 3.10 Å)", "Ru1": "8 Ti at 2.67 Å and 6 Ru (2 at 3.04 and 4 at 3.10 Å)", "Ru2": "4 Ti at 2.66 Å, 4 Zr at 2.78 Å and 5 Ru (1 at 3.03 and 4 at 3.10 Å)", "Ru3": "8 Ti (4 at 2.67 and 4 at 2.68 Å) and 6 Ru (1 at 3.03, 1 at 3.04 and 4 at 3.10 Å)"}, "lowest_mixture_of_other_formulas": [{"formula": "TiRu", "space_group": "Pm-3m", "share_of_atoms": 0.8, "formation_energy_eV_per_atom": -0.839, "structure_is_from": "the Materials Project"}, {"formula": "ZrRu", "space_group": "Pm-3m", "share_of_atoms": 0.2, "formation_energy_eV_per_atom": -0.72, "structure_is_from": "the Materials Project"}], "energy_above_that_mixture_meV_per_atom": 27}, "structure": {"cell": {"a": 3.103, "c": 15.573}, "sites": [["Zr", "1a", 0, 0, 0], ["Ti", "2g", 0, 0, 0.2061], ["Ti", "2g", 0, 0, 0.4021], ["Ru", "1d", 0.5, 0.5, 0.5], ["Ru", "2h", 0.5, 0.5, 0.1097], ["Ru", "2h", 0.5, 0.5, 0.3045]], "relaxed_in": "r²SCAN", "before_relaxation": {"source": "a calculated one from the Alexandria database", "space_group": "P4/mmm", "cell": {"a": 3.117, "c": 15.655}, "sites": [["Zr", "1a", 0, 0, 0], ["Ti", "2g", 0, 0, 0.2066], ["Ti", "2g", 0, 0, 0.4022], ["Ru", "1d", 0.5, 0.5, 0.5], ["Ru", "2h", 0.5, 0.5, 0.1105], ["Ru", "2h", 0.5, 0.5, 0.3047]]}}, "notes_on_the_results": {"notes": ["No lower state came from starting with parallel spins.", "Its electrons could fill whole bands, but these overlap the next by at least 1.44 eV."]}, "run_times": {"relaxation_and_ground_state": ["The learned potential PET-MAD, first guess at the structure, which DFT may not use (10 atoms): 13 s on 4 vCPUs (AMD EPYC).", "r²SCAN single point, 5 runs (10 atoms): from 11 s (256 k-points, light settings) to 21 s (576 k-points) on 4 vCPUs (AMD EPYC), summing to 79 s.", "r²SCAN relaxation (10 atoms, 288 k-points, 5 steps): 11 s on 16 vCPUs (AMD EPYC).", "r²SCAN single point with band energies (10 atoms, 324 k-points, bands at 162 k-points): 10 s on 16 vCPUs (AMD EPYC).", "Together these used 12 vCPU-minutes."]}}